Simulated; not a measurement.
{"formula": "CsK2Na3Cl6", "space_group": "C2/m", "property": "electric field gradients and quadrupole couplings", "method": {"name": "r²SCAN+rVV10", "program": "dft", "known_error": "In our tests on 74 crystals, 83 quadrupole couplings of various elements lay typically 10% from the measured ones, and within 25% four times in five, though small ones can be far off."}, "notes": ["The gradients are for atoms at rest. Vzz is the tensor's principal value of largest size. A coupling is the size of eQVzz/h, for the isotope's tabulated quadrupole moment Q (Stone, IAEA, INDC(NDS)-0833, 2021). A site's number counts its element's sites in the structure's order.", "The remaining notes are on the crystal's structure and ground state.", "The gap of a halide in r²SCAN+rVV10 is typically 25 to 35% too narrow, by our tests."], "caution": "Some of these results are doubtful; see the notes after them.", "values": {"sites": {"Cs": {"Vzz_1e21_V_per_m2": -9.35, "asymmetry": 0.55, "isotope": "133Cs", "quadrupole_coupling_size_MHz": 0.775, "highest_NQR_line_MHz": 0.161}, "K": {"Vzz_1e21_V_per_m2": -1.48, "asymmetry": 0.32, "isotope": "39K", "quadrupole_coupling_size_MHz": 2.16, "highest_NQR_line_MHz": 1.1}, "Na1": {"Vzz_1e21_V_per_m2": -0.55, "asymmetry": 0.97, "isotope": "23Na", "quadrupole_coupling_size_MHz": 1.4, "highest_NQR_line_MHz": 0.799}, "Na2": {"Vzz_1e21_V_per_m2": -0.41, "asymmetry": 0.6, "isotope": "23Na", "quadrupole_coupling_size_MHz": 1.03, "highest_NQR_line_MHz": 0.543}, "Cl1": {"Vzz_1e21_V_per_m2": 0.46, "asymmetry": 0.45, "Vzz_axis": "at 48° to its shortest bond (to Na)", "isotope": "35Cl", "quadrupole_coupling_size_MHz": 0.916, "highest_NQR_line_MHz": 0.473}, "Cl2": {"Vzz_1e21_V_per_m2": -1.2, "asymmetry": 0.44, "Vzz_axis": "along a", "isotope": "35Cl", "quadrupole_coupling_size_MHz": 2.38, "highest_NQR_line_MHz": 1.23}, "Cl3": {"Vzz_1e21_V_per_m2": -1.52, "asymmetry": 0.98, "isotope": "35Cl", "quadrupole_coupling_size_MHz": 3.01, "highest_NQR_line_MHz": 1.73}}}, "structure": {"cell": {"a": 18.741, "b": 4.195, "c": 8.674, "beta": 105.2}, "sites": [["Cs", "2a", 0, 0, 0], ["K", "4i", 0.3329, 0, 0.6656], ["Na", "2c", 0, 0, 0.5], ["Na", "4i", 0.3328, 0, 0.1735], ["Cl", "4i", 0.1619, 0, 0.5952], ["Cl", "4i", 0.1801, 0, 0.0727], ["Cl", "4i", 0.4923, 0, 0.2875]], "relaxed_in": "r²SCAN+rVV10", "starting_structure": "a calculated one from the Alexandria database"}, "ground_state": {"method": "r²SCAN+rVV10", "program": "dft", "energy_above_hull_meV_per_atom": 51, "magnetic_order": "none"}, "notes_on_the_results": {"notes": ["By Löwdin's projections, Cl1's p orbital along the axis of Vzz holds 1.93 electrons, and the two across it 1.93 each on average; Cl2's p orbital along the axis of Vzz holds 1.89 electrons, and the two across it 1.91 each on average; Cl3's p orbital along the axis of Vzz holds 1.88 electrons, and the two across it 1.89 each on average. These counts move charge from anions to cations, so they compare only between sites with like neighbours, and to about 0.03 electron. In our tests an imbalance of under 0.2 electron followed the gradient poorly.", "Where the asymmetry is near 1, Vzz's sign and axis say little."]}, "run_times": {"this_property": ["r²SCAN+rVV10 single point with electric field gradients (12 atoms, 135 k-points): 11 s on 16 vCPUs (Intel Xeon).", "r²SCAN+rVV10 single point (12 atoms, 135 k-points): 15 s on 16 vCPUs (Intel Xeon).", "Together these used 6.9 vCPU-minutes."]}}